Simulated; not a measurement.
{"formula": "Au8InAl2", "space_group": "C2/m", "property": "plasma frequency and Fermi velocity", "method": {"name": "r²SCAN", "program": "The DFT code and BoltzTraP2 26.3.1", "known_error": "In our tests on 28 metals, its plasma frequencies missed the measured ones by 13% in the median and were mostly too high, most of all in the magnets Fe and FeSn, at 1.7 and 2.6 times the measured."}, "notes": ["BoltzTraP2 interpolated the bands from 6959 irreducible k-points. The sums over the Fermi surface are at 300 K, without spin–orbit coupling. The plasma frequency is Drude's, unscreened. All electrons are taken to have one mean free path λ, which isn't calculated. Correlations that make electrons heavier are left out."], "structure": {"cell": {"a": 15.702, "b": 3.896, "c": 6.622, "beta": 106.53}, "sites": [["Au", "4i", 0.0927, 0, 0.4521], ["Au", "4i", 0.1777, 0, 0.9352], ["Au", "4i", 0.3273, 0, 0.7404], ["Au", "4i", 0.4536, 0, 0.2669], ["In", "2a", 0, 0, 0], ["Al", "4i", 0.2919, 0, 0.3336]], "relaxed_in": "r²SCAN", "starting_structure": "a calculated one from the Alexandria database"}, "values": {"plasma_frequency_eV": 6.29, "rms_fermi_velocity_1e5_m_per_s": 11.0, "resistivity_times_mean_free_path_1e-16_ohm_m2": 14.2, "lowest_plasma_frequency_eV": 5.75, "highest_plasma_frequency_eV": 6.73, "resistivity_times_mean_free_path_along_best_axis_1e-16_ohm_m2": 12.5, "resistivity_times_mean_free_path_along_worst_axis_1e-16_ohm_m2": 16.6}, "ground_state": {"method": "r²SCAN", "program": "dft", "energy_above_hull_meV_per_atom": 23, "magnetic_order": "none"}, "notes_on_the_results": {"notes": ["The plasma frequency is 6.73 eV along b, 6.34 at 19° from [101] and 5.75 at 26° from [10−1], with a root mean square of 6.29. On their own k-mesh, these sums have 0.22 states per eV and atom at the Fermi level.", "The resistivity times λ is 12.5 × 10⁻¹⁶ Ω m² along b, 14.0 at 17° from [101] and 16.6 at 25° from c, with a harmonic mean of 14.2."]}, "run_times": {"this_property": ["r²SCAN single point with band energies, 18 runs (11 atoms, 240 k-points): from 12 s (bands at 112 k-points) to 34 s (bands at 810 k-points) on 16 vCPUs (AMD EPYC), summing to 7.6 min.", "BoltzTraP2, band interpolation and Boltzmann transport, 4 runs (11 atoms, 6 bands): from 13 s (112 irreducible k-points) to 52 s (2,430 irreducible k-points) on 4 vCPUs (AMD EPYC), summing to 98 s.", "BoltzTraP2, band interpolation and Boltzmann transport (11 atoms, 6 bands, 6,959 irreducible k-points): 4.2 min on 32 vCPUs (AMD EPYC).", "Together these used 4.3 vCPU-hours."]}}